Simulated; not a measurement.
{"material": "amorphous Si₅₉B₃₁Ti₁₀ oxide", "family": "silicate glasses and oxynitrides", "design": {"base": "Si", "second": "Ti", "second_percent": 10, "third": "B", "third_percent": 31, "fourth": null, "fourth_percent": 0, "nitrogen": 0}, "nominal_atomic_percent": {"B": 10.9, "O": 64.85, "Si": 20.74, "Ti": 3.51}, "method": "One cell of this glass, which learned potentials quenched from the melt and DFT then relaxed. One cell's values scatter about the glass's. Springs kept the hot anions from pairing. So fast a quench leaves more disorder than a real glass has, and the composition may really crystallise or unmix. VASP then calculated the cells in r²SCAN+rVV10 at one k-point, without spin. A learned potential proposes how the ions follow a strain or a field, and directions in which it slides are pinned. That can leave one cell's modulus a fifth too high. The moduli are Voigt's averages, an upper bound. Neighbours are counted within 1.32 times the cation's usual distance to its three nearest anions, and their means are over the cations. The mean bond length averages each kind of bond's median. The formation energy is from the elements' crystals and molecules, with no correction. The electrons' responses are plain r²SCAN's. The spectrum is of independent electrons on a finer mesh, with the empty bands raised by HSE06's shift. Tauc's line is fitted where α is 30,000 to 100,000 per cm, and no gap is given where it ends well below the cells' lowest transitions. The index is at 633 nm, from ε∞ in a finite field, with that spectrum's dispersion.", "check_against_measurements": {"summary": "Against measurements on dense films and bulk glasses of oxides and oxynitrides, this method's mean error, and its root-mean-square error in a change, were: density 1% low and 5% (45 cases); Young's modulus 18% low and 21% (29 cases); index 1% high and 3% (34 cases); dielectric constant κ 3% low and 37% (76 cases); Tauc gap 13% low and 23% (31 cases, and 1 with no value). Over amorphous materials of all sorts, they were 1% high and 2% for 50 bond lengths, and 1% high and 13% for 53 coordination numbers. No formation energy or thermal conductivity was compared.", "properties": {"density": {"bar": "met", "least_change_taken_as_resolved": "12%"}, "Young's modulus": {"bar": "missed, with an error in a change of 21% (23% among films), against a bar of 11% and 64% for predicting no change", "least_change_taken_as_resolved": "26%"}, "refractive index": {"bar": "missed, with an error in a change of 4.1% among films, against a bar of 3.5% and 19% for predicting no change", "least_change_taken_as_resolved": "7%"}, "dielectric constant κ": {"bar": "missed, with an error in a change of 37% (45% among films), against a bar of 15% and 90% for predicting no change", "least_change_taken_as_resolved": "57%"}, "Tauc gap": {"bar": "missed, with an error in a change of 23%, against a bar of 9% and 39% for predicting no change", "least_change_taken_as_resolved": "26%"}, "mean bond length": {"bar": "missed, with an error in a change of 2.7% among films, against a bar of 2% and 22% for predicting no change", "least_change_taken_as_resolved": "4%"}, "mean coordination number": {"bar": "missed, with an error in a change of 13% (15% among films), against a bar of 10% and 69% for predicting no change", "least_change_taken_as_resolved": "17%"}}}, "atoms_in_the_cell": {"B": 12, "O": 66, "Si": 21, "Ti": 3}, "density_g_per_cm3": 2.189, "youngs_modulus_gpa": 43.023, "mean_coordination": 3.694, "mean_bond_length_angstrom": 1.566, "formation_energy_ev_per_atom": -2.851, "bulk_modulus_gpa": 23.999, "shear_modulus_gpa": 17.908, "failures": [], "structure_from_the_learned_potential": {"cubic_cell_side_angstrom": 11.299, "positions_angstrom": {"B": [[7.604, 0.642, 5.996], [8.413, 7.573, 10.214], [10.249, 3.23, 4.892], [8.983, 7.83, 2.973], [10.205, 7.796, 8.584], [5.91, 9.656, 8.811], [7.956, 5.615, 2.757], [7.077, 6.572, 4.81], [7.865, 5.34, 10.453], [1.852, 11.297, 6.795], [2.221, 8.491, 3.454], [0.518, 11.233, 11.183]], "O": [[8.43, 0.748, 7.087], [5.5, 6.689, 8.036], [9.516, 2.477, 5.736], [8.412, 8.822, 3.763], [7.897, 5.69, 4.264], [1.589, 0.414, 8.042], [8.314, 2.303, 1.936], [4.622, 0.661, 4.289], [10.984, 7.071, 7.746], [10.528, 9.079, 8.948], [10.79, 10.337, 11.229], [10.399, 10.537, 4.361], [4.257, 2.87, 5.521], [3.141, 4.992, 8.85], [7.641, 0.445, 0.256], [6.934, 1.806, 9.456], [2.701, 1.966, 1.923], [5.926, 7.019, 4.165], [5.724, 3.682, 7.942], [6.731, 5.047, 2.229], [8.65, 8.798, 10.777], [1.758, 2.796, 8.882], [10.896, 4.32, 5.394], [10.683, 3.325, 1.043], [3.796, 10.764, 2.056], [9.1, 4.813, 2.355], [8.41, 3.297, 8.001], [6.261, 0.478, 2.348], [0.49, 0.986, 10.314], [6.499, 1.454, 5.959], [2.113, 4.203, 4.807], [2.988, 10.525, 6.619], [7.533, 6.659, 10.697], [2.901, 3.761, 11.134], [8.767, 11.107, 2.525], [8.2, 6.98, 2.301], [6.805, 8.969, 7.999], [11.234, 6.463, 0.862], [6.943, 4.461, 9.975], [1.081, 6.484, 5.6], [1.638, 9.633, 3.933], [9.148, 4.918, 10.603], [1.015, 0.174, 5.744], [4.092, 5.363, 6.104], [10.371, 7.822, 2.99], [9.091, 7.188, 9.071], [4.368, 4.675, 3.526], [10.336, 2.826, 3.597], [5.487, 9.574, 3.644], [0.729, 4.811, 10.109], [5.037, 8.443, 6.092], [3.826, 1.223, 11.283], [0.301, 8.965, 6.067], [1.645, 7.769, 2.469], [10.658, 1.911, 8.099], [7.832, 11.028, 5.009], [8.89, 11.113, 9.483], [4.992, 3.324, 1.362], [3.405, 8.042, 4.028], [2.221, 7.878, 7.491], [1.571, 11.036, 0.733], [7.324, 7.068, 6.101], [6.275, 10.633, 9.631], [4.573, 9.319, 8.735], [6.156, 2.85, 3.732], [0.514, 5.569, 3.225]], "Si": [[6.272, 7.73, 7.09], [5.628, 4.017, 2.699], [7.449, 0.384, 9.989], [9.705, 9.868, 10.122], [0.255, 6.918, 2.363], [9.283, 2.13, 7.288], [2.918, 0.502, 1.173], [0.804, 7.584, 6.721], [5.049, 11.016, 3.06], [7.025, 3.295, 8.846], [5.412, 1.954, 4.862], [2.127, 4.107, 9.753], [8.862, 10.357, 3.944], [7.744, 0.804, 1.797], [3.651, 2.691, 0.76], [3.704, 4.285, 4.942], [4.955, 8.259, 4.374], [0.503, 10.132, 4.965], [0.747, 1.553, 8.831], [9.573, 3.293, 2.247], [0.815, 5.142, 4.738]], "Ti": [[4.61, 5.104, 7.811], [10.748, 4.879, 0.095], [3.574, 9.006, 7.288]]}}, "structure_relaxed_by_dft": {"cubic_cell_side_angstrom": 11.333, "positions_angstrom": {"B": [[7.643, 0.647, 6.006], [8.448, 7.601, 10.253], [10.276, 3.236, 4.906], [9.019, 7.846, 2.98], [10.234, 7.837, 8.605], [5.943, 9.677, 8.823], [7.977, 5.633, 2.753], [7.093, 6.588, 4.818], [7.897, 5.363, 10.49], [1.848, 0.002, 6.795], [2.226, 8.509, 3.467], [0.525, 11.272, 11.214]], "O": [[8.456, 0.757, 7.111], [5.522, 6.689, 8.08], [9.545, 2.494, 5.764], [8.451, 8.845, 3.769], [7.916, 5.707, 4.265], [1.563, 0.42, 8.039], [8.333, 2.297, 1.923], [4.632, 0.684, 4.31], [11.016, 7.123, 7.756], [10.545, 9.126, 8.968], [10.829, 10.373, 11.26], [10.436, 10.562, 4.354], [4.289, 2.897, 5.541], [3.138, 5.007, 8.871], [7.628, 0.419, 0.268], [6.968, 1.822, 9.509], [2.699, 1.988, 1.927], [5.947, 7.056, 4.173], [5.724, 3.679, 7.989], [6.745, 5.064, 2.226], [8.685, 8.832, 10.811], [1.75, 2.805, 8.895], [10.947, 4.317, 5.399], [10.712, 3.321, 1.053], [3.803, 10.817, 2.088], [9.113, 4.813, 2.348], [8.414, 3.308, 8.014], [6.281, 0.474, 2.379], [0.5, 0.981, 10.331], [6.54, 1.464, 5.95], [2.141, 4.241, 4.836], [2.993, 10.557, 6.638], [7.563, 6.684, 10.727], [2.91, 3.753, 11.145], [8.784, 11.137, 2.533], [8.232, 6.997, 2.304], [6.837, 8.973, 8.019], [11.27, 6.47, 0.87], [6.98, 4.475, 10.007], [1.067, 6.511, 5.604], [1.642, 9.66, 3.921], [9.18, 4.945, 10.663], [1.03, 0.177, 5.728], [4.129, 5.39, 6.135], [10.408, 7.822, 3.006], [9.133, 7.212, 9.111], [4.395, 4.698, 3.549], [10.329, 2.829, 3.608], [5.486, 9.616, 3.693], [0.726, 4.812, 10.152], [5.045, 8.446, 6.125], [3.85, 1.225, 0.006], [0.326, 9.003, 6.067], [1.655, 7.763, 2.494], [10.674, 1.928, 8.138], [7.883, 11.057, 5.029], [8.919, 11.164, 9.536], [4.992, 3.343, 1.373], [3.408, 8.073, 4.067], [2.235, 7.893, 7.498], [1.579, 11.091, 0.738], [7.329, 7.068, 6.12], [6.307, 10.669, 9.629], [4.603, 9.337, 8.73], [6.173, 2.864, 3.731], [0.514, 5.568, 3.236]], "Si": [[6.287, 7.728, 7.124], [5.641, 4.037, 2.702], [7.466, 0.387, 10.028], [9.735, 9.911, 10.158], [0.261, 6.919, 2.375], [9.305, 2.142, 7.313], [2.927, 0.514, 1.194], [0.808, 7.617, 6.726], [5.06, 11.057, 3.09], [7.042, 3.305, 8.88], [5.439, 1.974, 4.875], [2.124, 4.111, 9.773], [8.894, 10.384, 3.951], [7.756, 0.795, 1.803], [3.658, 2.703, 0.762], [3.734, 4.315, 4.97], [4.962, 8.283, 4.401], [0.511, 10.168, 4.956], [0.74, 1.557, 8.847], [9.588, 3.292, 2.248], [0.825, 5.157, 4.754]], "Ti": [[4.623, 5.109, 7.85], [10.783, 4.88, 0.109], [3.578, 9.041, 7.305]]}}, "run_times": ["melt and quench on the learned potential PET-MAD-S 1.6, 6 runs (97 to 102 atoms): 3,377 to 8,002 s each on 4 vCPUs (AMD EPYC, Intel Xeon).", "r²SCAN+rVV10 relaxation in VASP, 6 runs (97 to 102 atoms): 286 to 1,701 s each on 16 vCPUs (AMD EPYC, Intel Xeon).", "r²SCAN response to a field in VASP, 4 runs (97 to 102 atoms): 1,452 to 1,757 s each on 16 vCPUs (AMD EPYC, Intel Xeon).", "r²SCAN response to a field in VASP (again, by damped steps, as the Born charges had missed their sum rule), with no result: 1,890 s on 16 vCPUs (AMD EPYC).", "r²SCAN+rVV10 elastic constants in VASP, 6 runs (97 to 102 atoms): 870 to 1,732 s each on 16 vCPUs (AMD EPYC, Intel Xeon).", "HSE06 levels in VASP, 4 runs (97 to 102 atoms): 116 to 154 s each on 16 vCPUs (AMD EPYC, Intel Xeon).", "r²SCAN optical spectrum in VASP, 4 runs (97 to 102 atoms): 466 to 735 s each on 16 vCPUs (AMD EPYC, Intel Xeon).", "r²SCAN response to a field in VASP (again, by damped steps, as the Born charges had missed their sum rule), 2 runs (100 to 102 atoms): 1,111 to 1,145 s each on 16 vCPUs (Intel Xeon).", "r²SCAN+rVV10 force constants in VASP, 3 runs (100 to 102 atoms): 518 to 911 s each on 16 vCPUs (AMD EPYC, Intel Xeon)."]}